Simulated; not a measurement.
{"material": "amorphous Ta₆₄Ba₃₆ oxide", "nominal_atomic_percent": {"Ba": 12.16, "O": 66.22, "Ta": 21.62}, "how_its_cells_were_made": "The learned potential PET-MAD-S 1.6 cooled 6 melts of about 102 atoms (starting temperature 4300 to 4500 K) at 94 to 99 K/ps, with its pressure corrected to DFT's, to 45% of their starting temperature, and then to 300 K in a few ps. VASP, in r²SCAN+rVV10 without spin, then relaxed each glass's atoms and volume at 0 K. Springs kept the hot anions from pairing. So fast a quench leaves more disorder than a real glass has, and the composition may really crystallise or unmix.", "cell": "Number 6 of 6. One cell's values scatter about the glass's.", "atoms_in_the_cell": {"Ba": 12, "O": 67, "Ta": 22}, "structure": {"method": "A learned potential's quench, last relaxed in r²SCAN+rVV10 by our DFT code.", "cubic_cell_side_angstrom": 11.85, "positions_angstrom": {"Ba": [[5.94, 9.7, 2.3], [6.43, 2.0, 3.29], [10.08, 7.07, 1.15], [10.34, 3.4, 3.33], [4.27, 1.2, 6.85], [10.18, 0.23, 9.36], [0.15, 3.43, 7.21], [10.87, 11.3, 1.64], [9.9, 9.06, 5.75], [6.53, 6.4, 9.16], [4.65, 3.22, 11.81], [1.33, 5.14, 11.25]], "O": [[1.66, 10.84, 2.95], [5.3, 3.19, 5.28], [7.92, 6.87, 2.19], [5.46, 11.02, 8.27], [3.79, 5.05, 3.66], [9.4, 2.21, 7.81], [3.0, 3.7, 6.56], [4.27, 5.23, 9.95], [11.74, 8.7, 2.22], [6.09, 8.51, 7.41], [7.15, 1.46, 6.88], [0.51, 11.0, 6.43], [9.52, 0.8, 11.75], [10.92, 5.25, 8.98], [3.22, 10.05, 7.0], [4.39, 8.22, 5.29], [1.21, 0.06, 11.3], [11.05, 10.79, 4.16], [1.95, 0.45, 8.43], [10.57, 9.42, 11.59], [8.67, 1.73, 4.46], [2.01, 2.78, 11.68], [2.28, 0.72, 4.74], [3.71, 7.68, 7.97], [7.84, 4.51, 3.98], [3.33, 5.7, 0.84], [1.61, 6.68, 3.06], [10.83, 6.17, 3.64], [8.73, 6.25, 10.61], [4.84, 11.62, 3.83], [0.36, 7.37, 10.23], [8.36, 10.06, 9.25], [9.78, 4.43, 5.88], [11.78, 6.33, 6.39], [8.27, 3.51, 9.95], [8.03, 6.87, 6.26], [6.81, 2.06, 0.69], [2.52, 6.24, 5.69], [6.14, 4.53, 1.73], [5.67, 9.05, 9.97], [4.79, 5.41, 7.22], [0.21, 10.25, 9.23], [3.63, 0.7, 10.65], [1.25, 8.39, 7.62], [7.91, 11.68, 2.03], [1.45, 8.61, 4.9], [0.07, 2.27, 9.67], [2.76, 2.99, 9.08], [1.66, 9.44, 0.12], [6.0, 5.96, 4.95], [7.13, 8.96, 4.61], [6.66, 10.89, 11.59], [5.56, 2.85, 8.78], [3.69, 11.15, 1.27], [10.39, 7.98, 8.14], [0.67, 4.18, 4.57], [3.17, 8.46, 2.26], [10.59, 4.64, 0.07], [0.02, 1.33, 3.09], [9.21, 11.31, 6.64], [3.07, 9.96, 9.72], [11.07, 1.48, 5.74], [3.76, 1.91, 2.39], [7.43, 4.24, 7.41], [7.42, 0.82, 9.71], [1.77, 5.57, 8.53], [5.29, 7.12, 2.65]], "Ta": [[3.49, 6.49, 2.44], [1.75, 1.75, 10.2], [8.1, 5.01, 5.84], [7.32, 2.51, 8.49], [6.68, 5.76, 2.91], [4.51, 9.32, 8.52], [1.54, 10.59, 7.84], [0.54, 5.96, 4.57], [2.88, 11.04, 11.43], [2.75, 7.98, 6.27], [3.4, 4.68, 8.43], [11.8, 6.93, 8.21], [3.28, 0.32, 3.08], [1.5, 8.96, 3.01], [0.29, 9.15, 10.76], [7.75, 0.55, 0.36], [9.66, 4.74, 10.33], [4.26, 4.64, 5.5], [6.26, 7.82, 5.68], [6.82, 10.79, 9.67], [9.05, 1.21, 6.2], [0.29, 0.35, 4.63]]}}, "density": {"method": "The volume that VASP's r²SCAN+rVV10 gave after the learned potential's quench.", "known_error": "It was 4% from the measured density (root mean square) in 45 oxide glasses and dense films.", "g_per_cm3": 6.69}, "thermal_conductivity": {"method": "Calculated by the harmonic theory of Allen and Feldman, in r²SCAN+rVV10 without spin, by our plane-wave PAW DFT code. That relaxed the cell's atoms again at its volume, to 0.003 eV/Å, and found its force constants by perturbation theory, at 500 eV and Γ. They were interpolated to 4×4×4 wavevectors, with the long-ranged forces of the Born charges. A mode's diffusivity sums its couplings to the others by the heat flux, and we gave that sum's delta function a Gaussian's standard deviation of 0.92 meV, which is four spacings of the lower half of the modes. The modes have Bose–Einstein statistics, and the structure is frozen at every temperature. Anharmonicity, the long free paths of sound waves, any electrons' heat and a film's interfaces are left out.", "known_error": "It usually reads low, and it failed its check on films. For about 55 bulk oxide glasses at room temperature, it gave a median 0.8 of the measured value, and 0.65 to 1.1 for eight in ten. About a quarter of those were measured as diffusivities, which we multiplied by our own heat capacities. For 19 oxide and nitride films the median was 0.8 too, but that range was 0.5 to 1.6, and it predicted the changes between one laboratory's films no better than assuming none. In–Zn and In–Ga–Zn oxides read 0.45 to 0.75, and no oxide of Hf or Zr could be checked. Other temperatures are nearly unchecked, and the cold values can be much lower still, as Si₃N₄'s was at 100 K.", "cautions": ["Some of these results are doubtful; see the notes after them."], "at_300_k_w_per_m_k": 0.464, "along_x_y_and_z_at_300_k_w_per_m_k": [0.461, 0.457, 0.474], "by_temperature_w_per_m_k": {"100 K": 0.296, "150 K": 0.363, "200 K": 0.408, "250 K": 0.44, "300 K": 0.464, "400 K": 0.495, "500 K": 0.514, "600 K": 0.525}, "notes_on_the_results": {"cautions": ["In this cell, some interpolated modes away from Γ are imaginary, and are left out."]}}, "dielectric_response": {"method": "Perturbation theory in r²SCAN+rVV10 by our DFT code, on a shifted 2×2×2 mesh, with the ions' part from the harmonic modes at Γ. One soft mode can dominate that part in a cell.", "known_error": "These weren't themselves checked against measurements. In 356 oxide cells both constants were a median 2% above those of a method in VASP, whose static constant erred by about 25% against measured oxides. That one was 1.6 to 1.8 times too high for five of nine films with much La or Zr, and only 0.4 to 0.6 of the four highest measured constants, those of Nb₂O₅, SrTa₂O₆, LaLuO₃ and a bismuth borate.", "electronic_dielectric_constant": 3.49, "static_dielectric_constant": 13.3, "mean_born_charges_e": {"Ba": 2.85, "O": -2.11, "Ta": 4.87}}, "run_times": ["r²SCAN+rVV10 relaxation, perturbation theory with a field and Allen–Feldman sums in our DFT code (101 atoms): 711 s on 16 vCPUs (AMD EPYC)."]}